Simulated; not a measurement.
{"step": "WBr* + H* → W* + HBr*", "face": "tetragonal WSi₂(112)", "about": "Part of a network of reactions for the thermal atomic layer deposition of WSi2 on itself. The slab was cut from the crystal at rev-vdW-DF2's lattice (a = 3.226, c = 7.858 Å), and is 8.4 Å thick, with its lowest 57% of atoms held and Si outermost. In rev-vdW-DF2 it had the lowest surface energy of 19 endings of 9 low-index faces that aren't polar, each in its smallest cell, at chemical potentials midway between those of the film's equilibria with its two neighbouring solids. In rev-vdW-DF2's tests of this slab with Cl, CO and an adatom, a finer k-mesh than the energies' moved an energy of adsorption by up to 0.005 eV (0.3%), a wider cell (where the site was the same) by 0.04 eV (2.4%), and more held layers by 0.09 eV (5.5%), where the percentages are of those energies' mean size. Its outer atoms shift off their symmetric places, in patterns that lie within 0.02 eV a cell of one another. The film is taken to be this form of the crystal, though it may grow in another, or be amorphous.", "method": "Plane-wave PAW DFT in our DFT code. rev-vdW-DF2 made the structures and vibrations, from starts that learned potentials proposed, and r²SCAN+rVV10, optB88-vdW and RPBE are single points on those structures. optB88-vdW is close kin to rev-vdW-DF2, so their agreement shows little, and RPBE has no dispersion, so it binds large fragments too weakly. A star marks what is adsorbed. Each fragment is alone in its cell on a clean face, where a film that grows is crowded and rough. Energies are electronic, with no zero-point energy unless they say so. The slab is W24Si60, with its lowest 48 atoms held, in a cell of 1.24 nm² by 25 Å, with a dipole correction. Its k-mesh is 2×2 shifted for structures and 3×3 for energies, which are extrapolated from a Gaussian smearing of 0.2 eV. Each energy had a search for lower electronic states. rev-vdW-DF2's also tested for a magnet, and the other methods have spin only where it found one. Wavenumbers are with the slab held still, so by the reduced mass the stretch of a bond to one of its atoms is too low, by up to about half where that atom is much the lighter. Reactants and products are each at their lowest found, and apart, from runs that aren't among those timed here. Atoms count as bonded within 1.22 times the sum of their covalent radii plus 0.1 Å, and hollows of different stacking aren't told apart.", "search": "The learned potential PET-MAD began 18 scans and 40 guesses with the bonds half made, and refined the lowest, which it also tried at 24 other places. Another learned potential climbed from 32 copies of the lowest tops. DFT tried 3 of the lowest paths, and a lower one may exist. Moves between sites and conformers are taken to be faster than the step. One calculator jumped between all these structures, which is the likely cause of any warning on its trajectory's energy.", "known_errors": ["Against 15 barriers of small molecules on Ru, Rh, Ir and NiAl, derived from measurements (three are those of functionals that match molecular beams, one of them RPBE), the mean absolute error was 0.41 eV (46% of the mean size) in rev-vdW-DF2, 0.50 (55%) in r²SCAN+rVV10, 0.35 (39%) in optB88-vdW and 0.16 (18%) in RPBE. On average rev-vdW-DF2 put the 7 from the gas 0.56 eV (77%) too low, the 5 splittings on the surface 0.29 eV (31%) too low and the 3 recombinations 0.28 eV (22%) too high. In rev-vdW-DF2, 29 differences between them of over 0.2 eV (0.87 on average) were 58% off, and 86% had the right sign. So rev-vdW-DF2 missed our pass mark (0.2 eV and 25%, with differences under 50% off and 85% right in sign). RPBE met it. Trends between faces are barely tested. No measured case had a halogen, a precursor or a large ligand, or was on Mo or a silicide.", "In all 26 whole reactions that were checked against tabulated enthalpies (of metal halides, carbonyls and RuO₄), all four methods put the way from the gaseous precursor to the film too far uphill, by a mean 1.6 to 1.9 eV a molecule (47% to 57% of the mean size). Their spread doesn't show this error, and how it's shared among the steps is unknown.", "A random 162 steps were searched again on PET-MAD alone, about three times as hard and from another seed. In rev-vdW-DF2 its top was over 0.1 eV lower (about 14% of a typical barrier) in 24, and that much higher in 11. Only 10 of the lower ones were converged saddles that lead to the products, and those were at most 0.5 eV lower.", "As a test of the program alone, VASP made r²SCAN+rVV10 single points on the same structures for 1099 steps of smaller fragments without spin. Its barriers differed from our DFT code's by a mean 0.004 eV (0.6% of their mean size), and by at most 0.03."], "outcome": "In DFT a rough band between a minimum of the reactants and one of the products showed no saddle above both, so the top is the highest minimum on it.", "top_above_the_reactants_eV": {"rev-vdW-DF2": 2.86, "r²SCAN+rVV10": 3.15, "optB88-vdW": 2.88, "RPBE": 2.9, "range": "0.29 eV, 10% of their mean size (0.29 eV without RPBE)"}, "reaction_energy_eV": {"rev-vdW-DF2": 2.86, "r²SCAN+rVV10": 3.16, "optB88-vdW": 2.89, "RPBE": 2.91, "range": "0.30 eV, 10% of their mean size (0.30 eV without RPBE)", "signs": "agree"}, "rates": {"about": "By transition-state theory, at kT/h over the highest in free energy of the top and the two sides, with no tunnelling, diffusion or count of equivalent paths. Where two fragments meet, a constant is per site, and is to be multiplied by both coverages. The adsorbate's atoms vibrate harmonically on a rigid slab, with imaginary modes and those under 50 cm⁻¹ raised to that, which understates the entropy of what is loosely bound.", "°C": [200, 300, 400], "forward": {"rev-vdW-DF2_zero_point_change_to_the_top_eV": -0.04, "rev-vdW-DF2_prefactor_over_the_top_at_300_°C_per_s": "9.4e+13", "log10_rate_constant_per_s": {"rev-vdW-DF2": [-16.3, -10.9, -7.1], "r²SCAN+rVV10": [-19.4, -13.5, -9.3], "optB88-vdW": [-16.5, -11.1, -7.3], "RPBE": [-16.7, -11.3, -7.4], "range": [3.1, 2.6, 2.2], "range_without_RPBE": [3.1, 2.6, 2.2]}}, "backward": "In every method its free energy only falls, so it's at the theory's ceiling of kT/h, about 1e13 per s."}, "in_rev-vdW-DF2": {"apart": {"WBr*": "W to 5 Si and 2 W", "H*": "H to 1 Si", "W*": "W to 5 Si and 2 W", "HBr*": "no bond to the slab"}, "along_the_path": {"before": {"eV_against_the_top_on_the_structures_mesh": -2.77, "parting_W1–Br2_Å": 2.41, "forming_Br2–H3_Å": 4.47, "bonded": "W to 5 Si and 2 W; H to 1 Si"}, "top": {"eV_against_the_top_on_the_structures_mesh": 0.0, "parting_W1–Br2_Å": 5.83, "forming_Br2–H3_Å": 1.47, "bonded": "W to 5 Si and 2 W"}, "after": {"eV_against_the_top_on_the_structures_mesh": 0.0, "parting_W1–Br2_Å": 5.83, "forming_Br2–H3_Å": 1.47, "bonded": "W to 5 Si and 2 W"}}, "at_the_top": {"bonds_to_the_slab_Å": {"W1–Si(s)": [2.44, 2.46, 2.47, 2.49, 2.51], "W1–W(s)": [3.17, 3.17]}, "own_bonds_Å": {"Br2–H3": 1.47}, "bader_charge_e": -0.14, "bader_charges_e": {"W1": -0.05, "Br2": -0.21, "H3": 0.12}, "work_function_eV": {"clean": 4.63, "with_it": 4.71}, "d_band_centre_of_the_bonded_atoms_when_clean_eV": -0.31, "largest_move_of_a_slab_atom_Å": 0.3, "wavenumbers_cm-1": "13 23 45 117 138 160 252 316 2084", "structure_Å": "W1 0.00 0.00 0.61; Br2 4.08 3.49 2.89; H3 4.31 2.57 1.77; Si(s) 0.03 0.03 -1.83; W(s) 2.49 -0.75 -1.20; W(s) -0.76 2.49 -1.19; Si(s) -1.58 -1.59 -0.53; Si(s) 1.62 1.62 -0.36; Si(s) 0.83 -2.27 0.10; Si(s) -2.27 0.82 0.10"}}, "run_times": ["a search for a fragment's poses with the learned potential PET-MAD (86 atoms): 167 s on 16 vCPUs (AMD EPYC).", "a search for a step's saddles with the learned potential PET-MAD (87 atoms): 2,096 s on 16 vCPUs (AMD EPYC).", "rev-vdW-DF2 search for a saddle and its ends in our DFT code, with the learned potential PET-MAD choosing the steps, 2 runs (87 atoms): 1,372 to 4,778 s each on 16 vCPUs (Intel Xeon).", "rev-vdW-DF2 relaxation of a slab in our DFT code (84 atoms): 26 s on 16 vCPUs (AMD EPYC).", "rev-vdW-DF2 single point on a slab in our DFT code, with a search for lower electronic states, 3 runs (84 to 87 atoms): 16 to 191 s each on 16 vCPUs (AMD EPYC).", "r²SCAN+rVV10 single point on a slab in our DFT code, with a search for lower electronic states, 2 runs (84 to 87 atoms): 82 to 96 s each on 16 vCPUs (AMD EPYC).", "optB88-vdW single point on a slab in our DFT code, with a search for lower electronic states, 2 runs (84 to 87 atoms): 29 to 98 s each on 16 vCPUs (AMD EPYC, Intel Xeon).", "RPBE single point on a slab in our DFT code, with a search for lower electronic states, 2 runs (84 to 87 atoms): 19 to 29 s each on 16 vCPUs (AMD EPYC).", "searches for saddles and their ends with a learned potential, and not DFT (87 atoms): 12 s on one shared H100.", "rev-vdW-DF2 force constants of an adsorbate by finite differences in our DFT code (87 atoms): 198 s on 16 vCPUs (AMD EPYC)."]}